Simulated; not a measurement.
{"material": "amorphous Si₃₈B₃₄Al₂₈ oxide", "family": "silicate glasses and oxynitrides", "design": {"base": "Si", "second": "Al", "second_percent": 28, "third": "B", "third_percent": 34, "fourth": null, "fourth_percent": 0, "nitrogen": 0}, "nominal_atomic_percent": {"Al": 10.41, "B": 12.64, "O": 62.83, "Si": 14.13}, "method": "The learned potential PET-MAD-S 1.6 cooled 6 melts of about 100 atoms (starting temperature 4200 to 4500 K) at 120 K/ps, with its pressure corrected to DFT's, to 45% of their starting temperature, and then to 300 K in a few ps. r²SCAN+rVV10 then relaxed each glass's atoms and volume at 0 K. Springs kept the hot anions from pairing. So fast a quench leaves more disorder than a real glass has, and the composition may really crystallise or unmix. VASP then calculated the cells in r²SCAN+rVV10 at one k-point, without spin. A learned potential proposes how the ions follow a strain or a field, and directions in which it slides are pinned. That can leave one cell's modulus a fifth too high. The moduli are Voigt's averages, an upper bound. Neighbours are counted within 1.32 times the cation's usual distance to its three nearest anions, and their means are over the cations. The mean bond length averages each kind of bond's median. The formation energy is from the elements' crystals and molecules, with no correction. The electrons' responses are plain r²SCAN's. The spectrum is of independent electrons on a finer mesh, with the empty bands raised by HSE06's shift. Tauc's line is fitted where α is 30,000 to 200,000 per cm, and no gap is given where it ends well below the cells' lowest transitions. The index is at 633 nm, from ε∞ in a finite field, with that spectrum's dispersion.", "check_against_measurements": {"summary": "Against measurements on dense films and bulk glasses of oxides and oxynitrides, this method's mean error, and its root-mean-square error in a change, were: density 1% low and 5% (45 cases); Young's modulus 18% low and 21% (29 cases); index 1% high and 3% (34 cases); dielectric constant κ 3% low and 37% (76 cases); Tauc gap 13% low and 23% (31 cases, and 1 with no value). Over amorphous materials of all sorts, they were 1% high and 2% for 50 bond lengths, and 1% high and 13% for 53 coordination numbers. No formation energy or thermal conductivity was compared.", "properties": {"density": {"bar": "met", "least_change_taken_as_resolved": "12%"}, "Young's modulus": {"bar": "missed, with an error in a change of 21% (23% among films), against a bar of 11% and 64% for predicting no change", "least_change_taken_as_resolved": "26%"}, "refractive index": {"bar": "missed, with an error in a change of 4.1% among films, against a bar of 3.5% and 19% for predicting no change", "least_change_taken_as_resolved": "7%"}, "dielectric constant κ": {"bar": "missed, with an error in a change of 37% (45% among films), against a bar of 15% and 90% for predicting no change", "least_change_taken_as_resolved": "57%"}, "Tauc gap": {"bar": "missed, with an error in a change of 23%, against a bar of 9% and 39% for predicting no change", "least_change_taken_as_resolved": "26%"}, "mean bond length": {"bar": "missed, with an error in a change of 2.7% among films, against a bar of 2% and 22% for predicting no change", "least_change_taken_as_resolved": "4%"}, "mean coordination number": {"bar": "missed, with an error in a change of 13% (15% among films), against a bar of 10% and 69% for predicting no change", "least_change_taken_as_resolved": "17%"}}}, "density_g_per_cm3": {"mean": 2.188, "standard_error": 0.047, "cells": 6}, "youngs_modulus_gpa": {"mean": 54.524, "standard_error": 2.058, "cells": 6}, "refractive_index": {"mean": 1.484, "standard_error": 0.014, "cells": 4}, "static_dielectric_constant": {"mean": 4.287, "standard_error": 0.204, "cells": 4}, "tauc_gap_ev": {"mean": 6.945, "standard_error": 0.021, "cells": 4}, "mean_coordination": {"mean": 3.716, "standard_error": 0.019, "cells": 6}, "mean_bond_length_angstrom": {"mean": 1.596, "standard_error": 0.003, "cells": 6}, "formation_energy_ev_per_atom": {"mean": -2.844, "standard_error": 0.005, "cells": 6}, "neighbours": {"Al": {"O": {"number": 4.194, "median_distance_angstrom": 1.768}}, "B": {"O": {"number": 3.013, "median_distance_angstrom": 1.371}}, "O": {"Al": {"number": 0.693, "median_distance_angstrom": 1.768}, "B": {"number": 0.611, "median_distance_angstrom": 1.371}, "Si": {"number": 0.896, "median_distance_angstrom": 1.617}}, "Si": {"O": {"number": 4.0, "median_distance_angstrom": 1.617}}}, "spectrum": {"note": "Near and below the gap it includes the defect states that so fast a quench leaves.", "photon_energy_ev": [5.9, 6.4, 6.9, 7.4, 7.9, 8.4, 8.9, 9.4, 9.9], "epsilon_2": [0.0, 0.004, 0.021, 0.064, 0.163, 0.316, 0.535, 0.818, 1.278]}, "notes_on_the_results": {"remarks": ["HSE06's highest filled and lowest empty levels at Γ, which may be a defect's, lie 6.09, 6.33, 6.42, 6.32 eV apart in the cells. It puts the six levels on each side of the gap 1.13 eV further apart, on average, than r²SCAN does.", "Tauc's line is fitted to the cells' mean r²SCAN spectrum of independent electrons, raised by that much, where α is 30,000 to 200,000 cm⁻¹. α first reaches 10,000 cm⁻¹ at 7.25 eV and 100,000 cm⁻¹ at 8.65 eV.", "The cells' own indices are 1.468, 1.516, 1.454, 1.497, and those cells' mean density is 2.175 g/cm³."]}, "run_times": ["melt and quench on the learned potential PET-MAD-S 1.6, 6 runs (97 to 102 atoms): 2,773 to 7,782 s each on 4 vCPUs (AMD EPYC, Intel Xeon).", "r²SCAN+rVV10 relaxation in VASP, 6 runs (97 to 102 atoms): 189 to 561 s each on 16 vCPUs (AMD EPYC, Intel Xeon).", "r²SCAN response to a field in VASP, 4 runs (97 to 102 atoms): 682 to 1,492 s each on 16 vCPUs (AMD EPYC, Intel Xeon).", "r²SCAN response to a field in VASP (again, by damped steps, as the Born charges had missed their sum rule), 3 runs (97 to 102 atoms): 1,455 to 2,037 s each on 16 vCPUs (AMD EPYC, Intel Xeon).", "r²SCAN+rVV10 force constants in VASP, 4 runs (97 to 102 atoms): 389 to 503 s each on 16 vCPUs (AMD EPYC, Intel Xeon).", "r²SCAN+rVV10 elastic constants in VASP, 6 runs (97 to 102 atoms): 783 to 1,058 s each on 16 vCPUs (AMD EPYC, Intel Xeon).", "HSE06 levels in VASP, 4 runs (97 to 102 atoms): 100 to 159 s each on 16 vCPUs (AMD EPYC, Intel Xeon).", "r²SCAN optical spectrum in VASP, 4 runs (97 to 102 atoms): 415 to 799 s each on 16 vCPUs (AMD EPYC, Intel Xeon)."]}